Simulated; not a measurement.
{"formula": "C8H6O5Zn", "space_group": "C2/c", "property": "large polarons", "method": {"name": "r²SCAN+rVV10, by Fröhlich's model and Feynman's solution of it, from the band masses, the Born charges and the vibrations at Γ, with the response to a field in r²SCAN", "program": "dft", "known_error": "In our tests on six simple semiconductors and halides, the electrons' coupling lay within 20% of the value that follows from measurements in five (listed by Devreese, arXiv:cond-mat/0004497) and was half of it in CuCl (whose measured phonon we took from memory), and holes, edges of d or f bands and compounds of Pb, Bi or Po weren't tested."}, "notes": ["Masses are in electron masses, at the polar phonons' energy from each band edge, and α is the Fröhlich coupling. The model leaves out short-range forces, which can trap a carrier whatever its α.", "Here k is in the reciprocal vectors of the cell that is given.", "The remaining notes are on the crystal's structure and ground state.", "The gap in r²SCAN+rVV10 is typically 20 to 30% too narrow, by our tests."], "caution": "Some of these results are doubtful; see the notes after them.", "structure": {"cell": {"a": 17.934, "b": 6.446, "c": 6.862, "beta": 92.5}, "sites": [["Zn", "4e", 0, 0.1897, 0.25], ["H", "8f", 0.0231, 0.4095, 0.848], ["H", "8f", 0.1392, 0.4626, 0.0701], ["H", "8f", 0.233, 0.1046, 0.3661], ["C", "8f", 0.1024, 0.0851, 0.9257], ["C", "8f", 0.1787, 0.1708, 0.9632], ["C", "8f", 0.1879, 0.3709, 0.0388], ["C", "8f", 0.2411, 0.0503, 0.9245], ["O", "4e", 0, 0.4959, 0.25], ["O", "8f", 0.0459, 0.193, 0.9653], ["O", "8f", 0.0972, 0.0947, 0.3525]], "relaxed_in": "r²SCAN+rVV10", "starting_structure": "a measured one from the Crystallography Open Database"}, "values": {"electron_frohlich_coupling": null, "electron_polaron_binding_meV": null, "electron_polaron_mass_m_e": null, "hole_frohlich_coupling": 4.98, "hole_polaron_binding_meV": 216, "hole_polaron_mass_m_e": null, "mean_longitudinal_polar_phonon_meV": 39}, "ground_state": {"method": "r²SCAN+rVV10", "program": "dft", "energy_above_hull_meV_per_atom": 148, "magnetic_order": "none"}, "notes_on_the_results": {"notes": ["ε∞ is 2.91 and ε₀ is 5.08, and 1/ε∞ − 1/ε₀, as a mean over directions, is 0.146. The longitudinal polar modes that screen most lie between 11 and 194 meV. One mean stands for them only roughly.", "Electrons, at the zone-boundary point k = (0.5, 0.5, −0.5): the conductivity mass is 6.3, and α uses ⟨√m⟩² = 6.7. Summed over the polar modes, α is 8.63, and with a mean phonon of 38 meV the length √(ħ/2mω) is 3.9 Å. The polaron is bound by 407 meV, and its mass is 920. With the band's anisotropy, the coupling adds to the polaron's mass, to first order, as α = 12.56 would in a round band. By direction and band, the masses run from about 1.9 to 170 or more, so one mass stands for them only roughly. The polaron's binding and mass are unsure, since so strongly coupled a carrier may well trap itself and hop, which a large polaron's model doesn't describe. Many carriers would lie further from the edge than the band was followed, so the conductivity mass and the polaron's mass are rough. None of these numbers for the electrons counts as a value, since in some directions their band turns back short of the energy at which its mass is fitted, so that the fitted masses jump from one direction to the next.", "Holes, at Γ: the conductivity mass is 2.1, and α uses ⟨√m⟩² = 3.0. Summed over the polar modes, α is 4.98, and with a mean phonon of 40 meV the length √(ħ/2mω) is 5.6 Å. The polaron is bound by 216 meV, and its mass is 22. With the band's anisotropy, the coupling adds to the polaron's mass, to first order, as α = 7.46 would in a round band. By direction and band, the masses run from about 1.0 to 94 or more, so one mass stands for them only roughly. The polaron's mass counts as no value, since at so strong a coupling it rises steeply with any error in α, and the carrier may trap itself. The conductivity mass and the polaron's mass are unsure, since they depend on how the band is interpolated and averaged between the calculated directions.", "Each band within 0.12 eV of an edge is calculated out to 0.4 Å⁻¹ from it, and interpolated smoothly between the calculated directions. The conductivity mass is from the carriers' mean squared speed in those bands, by Boltzmann's weights. Their kT is set to two fifths of the phonons' energy, so that a parabolic band's current would be carried at that energy.", "For the coupling and the range of masses, a band is taken as a parabola in each direction, which understates α and the polaron's mass where it flattens further out. Where it doesn't reach the phonons' energy, the parabola is fitted where it comes nearest to that, and is rough. In the coupling, a split-off band counts by its Boltzmann factor at 300 K, or is left out if it's over 0.04 eV away and flat in some direction. A polaron's mass is the conductivity mass times the factor that Feynman's whole solution gives for the ellipsoid that best fits its band.", "The lowest vibration at Γ, at 21 cm⁻¹, is too near zero to tell whether the crystal would distort."]}, "run_times": {"this_property": ["r²SCAN+rVV10 finite-difference Γ-point phonons with their ground state (40 atoms, 24 k-points): 4.5 min on 16 vCPUs (Intel Xeon).", "r²SCAN DFPT permittivity and Born charges with their ground state (40 atoms, 24 k-points, further k-points of its own for the field's response): 11 s on 16 vCPUs (AMD EPYC).", "r²SCAN+rVV10 single point with band energies, 4 runs (40 atoms, 24 k-points): from 4 s (bands at 17 k-points) to 31 s (bands at 189 k-points) on 16 vCPUs, summing to 61 s.", "Together these used 90 vCPU-minutes."]}}